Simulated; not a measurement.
{"formula": "La3MnGaSe7", "space_group": "P6_3", "property": "band gap and magnetic moments under pressure", "method": {"name": "r²SCAN+rVV10, from cells of slightly less and more volume with the shape and atoms relaxed, at 0 K", "program": "dft", "known_error": "In our tests of r²SCAN on nine mostly stiff crystals without moments, the gap's dE/d ln V was on average 1.0 eV from the measured one and its dE/dP 7 meV per GPa, though a soft crystal's error per GPa can be many times that, and those tests say nothing of a magnet's slopes."}, "notes": ["The remaining notes are on the crystal's structure and ground state.", "Without a U, the gap in r²SCAN+rVV10 of a compound with moments on an open d shell can be several times too narrow.", "r²SCAN+rVV10 can choose the wrong magnetic order, or give one to a crystal that really has none."], "caution": "Some of these results are doubtful; see the notes after them.", "structure": {"cell": {"a": 10.582, "c": 6.333}, "sites": [["La", "6c", 0.1472, 0.3749, 0], ["Mn", "2a", 0, 0, 0.2834], ["Ga", "2b", "1/3", "2/3", 0.4138], ["Se", "2b", "1/3", "2/3", 0.7867], ["Se", "6c", 0.0923, 0.5734, 0.2699], ["Se", "6c", 0.0955, 0.2395, 0.5421]], "relaxed_in": "r²SCAN+rVV10", "starting_structure": "a measured one from the Crystallography Open Database"}, "values": {"gap_slope_with_pressure_meV_per_GPa": -10.7, "gap_slope_with_log_volume_eV": 0.57, "least_direct_gap_slope_with_log_volume_eV": 0.38, "log_moment_slope_with_log_volume": 0.15, "hydrostatic_bulk_modulus_GPa": 53.2}, "ground_state": {"method": "r²SCAN+rVV10", "program": "dft", "energy_above_hull_meV_per_atom": 0, "band_gap_eV": 1.95, "magnetic_order": "antiferromagnetic"}, "notes_on_the_results": {"notes": ["With 2% less and more volume (steps of 0.02 in ln V), and the shape and atoms relaxed, in the same magnetic order, the pressure changes by +1.12 and −1.01 GPa, which is a bulk modulus of 53.2 GPa. Each 1% of volume changes a by 0.25% and c by 0.49%.", "The r²SCAN+rVV10 gap changes by −14 meV when squeezed and by +9 meV when stretched, so dE/d ln V is 0.57 eV and dE/dP is −10.7 meV per GPa.", "The least direct gap changes by −10 meV when squeezed and by +5 meV when stretched, so its dE/d ln V is 0.38 eV and its dE/dP is −7.1 meV per GPa. The two sides differ, so that slope is rough.", "The integral of the spin density's size, which is 0.40 μB per atom, changes by −0.31% when squeezed and by +0.29% when stretched, so d ln m/d ln V is 0.15.", "A slope of under 1 eV in the volume is within the method's error, so even its sign is unsure."]}, "run_times": {"this_property": ["r²SCAN+rVV10 relaxation in a fixed cell, 7 runs (24 atoms, 96 k-points, spin-polarised): from 73 s (1 step) to 4.1 min (5 steps) on 16 vCPUs (AMD EPYC), summing to 20 min.", "r²SCAN+rVV10 single point with band energies, 3 runs (24 atoms, 96 k-points, bands at 41 k-points, spin-polarised): 1.7 to 2.1 min each on 16 vCPUs (AMD EPYC), summing to 5.9 min.", "Together these used 6.8 vCPU-hours."]}}